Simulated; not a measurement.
{"formula": "Sc4O", "space_group": "Cmce", "property": "surface energy and work function", "of": {"face": "(1 1 0)", "terminations": ["2 Sc, with 2 Sc at 0.85 Å beneath it as cut", "O, with 2 Sc at 0.97 Å beneath it as cut"]}, "method": {"name": "r²SCAN on a slab", "program": "dft", "known_error": "In our r²SCAN tests on four faces of Fe and Ni, work functions were 0.25 to 1.0 eV too low, and Fe's mean surface energy matched measurement; other magnets' are untested."}, "notes": ["The slab was started in the crystal's magnetic order, and no other was tried at the face.", "The surface stress is rough: in our test on one face of a metal, it went from 0.8 to 1.9 N/m with the mesh and the thickness.", "The cut breaks 34.6 Sc–Sc (3.16 to 3.43 Å) and 8.7 Sc–O (2.23 to 2.24 Å) bonds per nm², for the two new faces together.", "The slab's two sides differ, so its energy and stress are their means, and any pair of numbers is in the order of the terminations.", "The slab is bare and stoichiometric. A learned potential (PET-OMat) chose its cut and starting positions, from which r²SCAN relaxed it, with its middle held. A reconstruction may have been missed, and no other thickness was tried.", "The remaining notes are on the crystal's structure and ground state.", "r²SCAN can give a metal moments that are too large, or that the real one lacks, and can choose the wrong order."], "caution": "Some of these results are doubtful; see the notes after them.", "structure": {"cell": {"a": 6.4, "b": 11.4, "c": 5.305}, "sites": [["Sc", "8e", 0.25, 0.0706, 0.25], ["Sc", "8f", 0, 0.1681, 0.7818], ["O", "4a", 0, 0, 0]], "relaxed_in": "r²SCAN", "starting_structure": "a calculated one from the Alexandria database", "slab": {"atoms": 20, "thickness_A": 11.2, "surface_cell": {"a": 5.31, "b": 6.54, "gamma": 90.0}}}, "values": {"mean_surface_energy_J_per_m2": 1.42, "work_function_eV": [3.47, 3.39], "mean_tensile_surface_stress_averaged_over_directions_N_per_m": 0.0, "outer_atoms_move_out_from_slab_middle_A": [{"Sc": 0.01}, {"O": -1.41}]}, "ground_state": {"method": "r²SCAN", "program": "dft", "energy_above_hull_meV_per_atom": 20, "magnetic_order": "ferromagnetic", "kind_of_order_is_decided_in_this_method": false}, "notes_on_the_results": {"notes": ["Relaxing forms new Sc–O bonds of 2.42 Å in place of severed ones.", "It moves O atoms by up to 1.6 Å, so the values are of a face that has rearranged, and may no longer end as it was cut.", "The final run, on a finer mesh than the relaxation's, leaves forces of up to 0.14 eV/Å, so the moves are rough.", "Another cut of this face gives 1.38 J/m².", "The remaining notes are on the crystal's structure and ground state.", "The magnetic order is undecided, since the lowest states are too close to rank with confidence."]}, "run_times": {"this_property": ["The learned potential PET-OMat, first guess at the structure, which DFT may not use (10 atoms): 7 s on 4 vCPUs (AMD EPYC).", "The learned potential PET-OMat, screening and relaxations of candidate slabs, 4 runs (at most 96 atoms): from 30 s (1 face) to 2.1 min (12 faces) on 16 vCPUs, summing to 4.2 min.", "r²SCAN relaxation in a fixed cell, 5 runs (spin-polarised, cell with vacuum): from 56 s (20 atoms, 42 k-points, 5 steps) to 7.3 min (40 atoms, 24 k-points, 6 steps) on 16 vCPUs (AMD EPYC), summing to 20 min.", "r²SCAN single point, 10 runs (spin-polarised): from 34 s (10 atoms, 1,053 k-points) to 7.3 min (40 atoms, 55 k-points, cell with vacuum) on 16 vCPUs (AMD EPYC), summing to 30 min.", "Together these used 14 vCPU-hours.", "These runs were for 5 cuts of its faces together."]}}